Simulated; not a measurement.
{"formula": "Ti4InN", "space_group": "Cmcm", "property": "surface energy and work function", "of": {"face": "(1 0 0)", "termination": "Ti4InN, with Ti4InN at 2.21 Å beneath it as cut"}, "method": {"name": "r²SCAN on a slab", "program": "dft", "known_error": "In our r²SCAN tests on four faces of Fe and Ni, work functions were 0.25 to 1.0 eV too low, and Fe's mean surface energy matched measurement; other magnets' are untested."}, "notes": ["The slab was started in the crystal's magnetic order, and no other was tried at the face.", "The surface stress is rough: in our test on one face of a metal, it went from 0.8 to 1.9 N/m with the mesh and the thickness.", "The moments are sizes, for each element's outermost atoms, however deep those lie. Each is within a sphere whose radius is about 0.4 of its atom's shortest bond, so a change in that bond at the face changes the value by that alone.", "The cut breaks 24.1 Ti–Ti (2.61 to 3.04 Å), 19.3 Ti–In (2.97 to 3.06 Å) and 4.8 Ti–N (2.21 Å) bonds per nm², for the two new faces together.", "The slab is bare and stoichiometric. A learned potential (PET-OMat) chose its cut and starting positions, from which r²SCAN relaxed it. A reconstruction may have been missed, and no other thickness was tried."], "caution": "The crystal's structure or ground state is in some doubt; see the notes after the results.", "structure": {"cell": {"a": 4.417, "b": 14.23, "c": 5.828}, "sites": [["Ti", "4a", 0, 0, 0], ["Ti", "4c", 0, 0.395, 0.25], ["Ti", "8f", 0, 0.2013, 0.5042], ["In", "4c", 0, 0.608, 0.25], ["N", "4c", 0, 0.8997, 0.25]], "relaxed_in": "r²SCAN", "starting_structure": "a calculated one from the Alexandria database", "slab": {"atoms": 60, "thickness_A": 11.0, "surface_cell": {"a": 5.83, "b": 14.23, "gamma": 90.0}}}, "values": {"surface_energy_J_per_m2": 1.64, "work_function_eV": 3.89, "tensile_surface_stress_averaged_over_directions_N_per_m": 1.1, "outer_atoms_move_out_from_slab_middle_A": {"Ti": {"least": -0.28, "greatest": 0.04}, "In": 0.04, "N": 0.05}, "moment_within_spheres_of_topmost_atoms_μB": {"Ti": {"least": 0.16, "greatest": 0.75}}, "their_moment_within_spheres_in_the_crystal_μB": {"Ti": 0.34}}, "ground_state": {"method": "r²SCAN", "program": "dft", "energy_above_hull_meV_per_atom": 66, "magnetic_order": "ferrimagnetic", "kind_of_order_is_decided_in_this_method": false}, "notes_on_the_results": {"notes": ["The remaining notes are on the crystal's structure and ground state.", "DFT often gives a metal weak moments that the real one lacks, so this one's may not be real."]}, "run_times": {"this_property": ["The learned potential PET-OMat, first guess at the structure, which DFT may not use (12 atoms): 8 s on 4 vCPUs (AMD EPYC).", "The learned potential PET-OMat, screening and relaxations of candidate slabs, 4 runs: from 47 s (at most 127 atoms, 1 face) to 3.4 min (at most 96 atoms, 13 faces) on 16 vCPUs, summing to 7.4 min.", "r²SCAN relaxation in a fixed cell (60 atoms, 21 k-points, spin-polarised, cell with vacuum, 5 steps): 8 s on one H100 GPU.", "r²SCAN single point, 3 runs (spin-polarised): from 71 s (12 atoms, 1,170 k-points) to 2.7 min (60 atoms, 40 k-points, cell with vacuum) on 16 vCPUs, summing to 5.8 min.", "r²SCAN relaxation in a fixed cell, 4 runs (spin-polarised, cell with vacuum): from 64 s (24 atoms, 63 k-points, 6 steps) to 22 min (72 atoms, 20 k-points, 10 steps) on 16 vCPUs (AMD EPYC), summing to 33 min.", "r²SCAN single point, 6 runs (spin-polarised): from 56 s (24 atoms, 130 k-points, cell with vacuum) to 24 min (72 atoms, 42 k-points, cell with vacuum) on 16 vCPUs (AMD EPYC), summing to 36 min.", "Together these used 22 vCPU-hours and 8 s of an H100.", "These runs were for 5 cuts of its faces together."]}}